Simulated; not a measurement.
{"formula": "Nb2Ir2GaSb", "space_group": "I-42d", "property": "point defect", "of": {"defect": "N on Sb's site"}, "method": {"name": "HSE06 supercell at one k-point, with the atoms held where r²SCAN left them after a search in PBEsol, and corrected for its size", "program": "VASP 6.6.1, with our DFT code for the band gap and the permittivities, and pydefect 0.10.1 for the correction"}, "notes": ["Charges from +2 to −2 were calculated, in a supercell of 60 atoms whose images lie 11.4 Å apart. There, at one mean-value k-point, away from Γ, VASP relaxed 19 defect structures with PBEsol, and then, with r²SCAN, the best at each charge that the defect held. A relaxation stops, often at its first step in the second functional, once it is predicted to gain under 4 meV more in the first or 8 meV in the second, and that gain is counted. One that runs out of steps may have up to 50 meV left. The size correction (after Kumagai and Oba) uses a static permittivity of 28, from our DFT code's perturbation theory with r²SCAN. That functional gives this crystal a direct gap of only 0.55 eV, so the permittivity is a rough one, from a coarse k-mesh that avoids the points of high symmetry.", "An electron that might trap itself beside it wasn't sought. Only the nearest neighbours are listed, so longer bonds may be left out.", "The remaining notes are on the crystal's structure and ground state.", "In an intermetallic compound, boride, carbide or silicide of a transition metal, the gap in r²SCAN can be too wide as well as too narrow."], "caution": "Some of these results are doubtful; see the notes after them.", "structure": {"cell": {"a": 6.107, "c": 12.198}, "sites": [["Nb", "8c", 0, 0, 0.2445], ["Ir", "8d", 0.2458, 0.25, 0.125], ["Ga", "4a", 0, 0, 0], ["Sb", "4b", 0, 0, 0.5]], "relaxed_in": "r²SCAN", "starting_structure": "a calculated one from the Open Quantum Materials Database"}, "values": {"host_band_gap_eV": 0.97, "stable_charges": null, "transition_levels": [{"charges": "0/-2", "above_valence_band_eV": null, "below_conduction_band_eV": null}]}, "ground_state": {"method": "r²SCAN", "program": "our DFT code", "energy_above_hull_meV_per_atom": 0, "magnetic_order": "none"}, "notes_on_the_results": {"notes": ["VASP then ran HSE06 on two of the defect's structures and on the perfect cell, with the atoms held. Those are the states that were stable in r²SCAN or might become so, and the hybrid hasn't tested any other charge. The valence-band top is the perfect cell's highest level, moved by r²SCAN's step from its k-point to the true top, and the gap of 1.0 eV is HSE06's by our DFT code. These values leave out spin–orbit coupling, which narrows the ground state's gap by 0.02 eV.", "As the Fermi level rises through the gap, the defect's charge seems to go from 0 to −2. (0/−2) isn't settled: at a charge of −1, its hole might trap itself in so polar a crystal, and no distortion that would trap it was calculated. Whatever that state's energy, the charges 0 and −2 cross 0.61 eV above the valence-band top and 0.37 eV below the conduction-band bottom. The charge of 0 may not be stable at all, since the state at a charge of −1 may lie lower. No positive state was found to be stable in the gap.", "Counting from the valence-band top, the study from r²SCAN's energies, in the same gap, has (0/−2) unsettled at 0.69 eV. Not all of that study's levels are settled.", "At a charge of 0, it has 4 Ir at 2.40 to 2.87 Å and 6 Nb at 2.75 to 3.21 Å, where Sb had 4 Ir at 2.66 Å and 6 Nb at 3.05 to 3.12 Å, and lies 0.3 Å off the site. At a charge of −2, it has 4 Nb at 1.96 to 3.24 Å and 2 Ir at 2.14 to 2.18 Å, where Sb had 4 Ir at 2.66 Å and 6 Nb at 3.05 to 3.12 Å (of which 2 Nb are now 3.34 to 4.13 Å away and 2 Ir are now 3.40 to 3.50 Å away), and lies 1.1 Å off the site."], "on_the_method": {"known_error": "This sort of defect wasn't checked systematically, but donors' levels deeper than 0.1 eV were 0.3 eV from measured ones on average, and anion vacancies' 0.5 eV."}}, "run_times": {"this_property": ["Our DFT code, r²SCAN single point (12 atoms, 36 k-points): 15 s on 4 vCPUs (Intel Xeon).", "Our DFT code, HSE06 single point with band energies (12 atoms, 75 k-points, bands at 4 k-points): 89 s on 16 vCPUs (AMD EPYC).", "Our DFT code, r²SCAN single point with band energies (12 atoms, 75 k-points, bands at 4 k-points): 15 s on 4 vCPUs (Intel Xeon).", "Our DFT code, r²SCAN DFPT permittivity and Born charges with their ground state (12 atoms, 32 k-points): 17 min on 4 vCPUs (Intel Xeon).", "Our DFT code, r²SCAN DFPT Γ-point phonons with their ground state (12 atoms, 32 k-points): 15 min on 16 vCPUs (Intel Xeon).", "pydefect, finite-size charge corrections, 18 runs: 2 s each on 4 vCPUs (AMD EPYC), summing to 36 s.", "Its runs, timed or not, include those on the perfect crystal, and the semilocal search for the defect's structures."]}}